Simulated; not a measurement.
{"formula": "Sr2Ni3AgAs4", "space_group": "P-4m2", "property": "optical response and colour of a metal", "method": {"name": "r²SCAN", "program": "dft", "known_error": "In our tests on 21 metals, its reflectance near 633 nm missed the measured one by 4 percentage points in the median, but by 19 to 28 in copper, TiN and AuAl₂, and in an earlier test by 38 in VN."}, "notes": ["The spectrum is that of independent particles, without local fields or spin–orbit coupling. The free electrons' damping isn't calculated, but taken as 0.1 eV. The transitions between bands are smeared by 0.1 eV, and their lifetimes, which would smooth peaks and dips, are left out.", "A reflectance is a flat surface's at normal incidence, and the colour is that of its mirror reflection in daylight. They and ε are means over polarisations. The film is free-standing and has that mean ε, and the sunlight is AM1.5G. The sphere is far smaller than the wavelength, and a value for a range is a mean over photon energy. The dip is the lowest clear local minimum from 390 to 750 nm, and its place is only rough.", "The lowest plasmon is taken as the first energy at which ε₁ rises through zero with an ε₂ under 2, or under 5 if that zero is sharp. The strongest peak of energy loss can lie far higher. Over 8 eV ε₁ often grazes zero, so the plasmon can be many eV wide, and another zero could have counted. Its energy hasn't been tested against measurement."], "values": {"unscreened_plasma_energy_of_free_electrons_eV": 3.76, "least_unscreened_plasma_energy_over_polarisations_eV": 2.96, "polarisation_of_plasmon_and_onset": "across c", "lowest_plasmon_eV": 15.0, "interband_onset_eV": null, "reflectance_percent": {"450 nm": 26, "550 nm": 35, "633 nm": 55, "650 nm": 58}, "permittivity_at_633_nm": {"ε1": -4.8, "ε2": 6.8}, "dip_in_reflectance": {"wavelength_nm": 480, "reflectance_percent": 22}, "interband_ε2": {"0.5 eV": 58, "0.75 eV": 51, "1 eV": 38, "1.25 eV": 20, "1.5 eV": 14, "2 eV": 6.3, "3 eV": 8.2, "5 eV": 7.3}, "plasmonic_quality_−ε1/ε2_at_633_nm": 0.7, "colour_CIELAB": {"L*": 68, "a*": 17, "b*": 16, "C*": 23}, "sunlight_absorbed_by_an_opaque_piece_percent": 44, "daylight_through_a_10_nm_film_percent": 59, "width_of_hyperbolic_range_eV": 0.0, "absorption_of_a_small_sphere_in_water_um2_per_um3": {"400 to 700 nm": 25, "700 to 1350 nm": 6.9}, "mean_interband_ε2_from_800_to_2500_nm": 35}, "structure": {"cell": {"a": 4.299, "c": 9.888}, "sites": [["Sr", "2g", 0, 0.5, 0.2562], ["Ni", "1a", 0, 0, 0], ["Ni", "2g", 0, 0.5, 0.61], ["Ag", "1b", 0.5, 0.5, 0], ["As", "1c", 0.5, 0.5, 0.5], ["As", "1d", 0, 0, 0.5], ["As", "2g", 0, 0.5, 0.8528]], "relaxed_in": "r²SCAN", "starting_structure": "a calculated one from the Alexandria database"}, "ground_state": {"method": "r²SCAN", "program": "dft", "energy_above_hull_meV_per_atom": 50, "magnetic_order": "none"}, "notes_on_the_results": {"notes": ["The free electrons' plasma energy is 3.76 eV (4.1 across c and 3.0 along c). The plasmon is given for light polarised across c, where the crystal conducts best. That polarisation's ε₁ first rises through zero at 2.33 eV, but with an ε₂ of 4.7 that is too damped to count as a plasmon. With such a loss a zero counts only if its width is under a fifth of its energy, and this one's width is 0.67 eV. The lowest zero that is sharp, or has little loss, is the plasmon at 15.00 eV.", "Up to 8 eV, the mean ε₂ of the transitions between bands has a local peak of 11 at 4.3 eV. For light polarised across c, the ε₂ of the transitions between bands is already over 1 at 0.3 eV, the lowest energy that is looked at, so no onset is given. A clear window, in which it stays under 1 just above the plasmon, is looked for only where the plasmon lies under 5 eV.", "At 633 nm, depending on the polarisation, it reflects 58% across c and 49% along c, a contrast of 9 points.", "Between 0.5 and 5 eV, a small sphere of it in water absorbs with its most prominent peak at 2.19 eV, where its cross-section for each volume is 40 μm² per μm³ and ε is −2.1 + 5.2i for the polarisation that absorbs most. By 5 eV that cross-section has risen further, to 56. The sphere's plasmon needs ε₁ near −3.5 and a small ε₂.", "From 5.42 eV to 6.25 eV, ε₁ is negative for one polarisation and positive for another, and that is the widest of several such stretches. But to count as hyperbolic it has to be larger in size than ε₂ in both, and no such range is 0.05 eV wide. Within that stretch it comes nearest at 5.90 eV, where ε is −1.3 + 7.2i across c and 1.3 + 7.1i along c."]}, "run_times": {"this_property": ["r²SCAN single point with independent-particle optics (10 atoms, 294 k-points, 147-point k-mesh for the optics, 157 bands, k·p interpolation between the k-points): 84 s on 4 vCPUs (AMD EPYC)."]}}